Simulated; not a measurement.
{"formula": "BaSrLaBiO6", "space_group": "P-1", "property": "surface energy and band edges", "of": {"face": "(0 0 1)", "terminations": ["O, with O at 0.14 Å and LaBi at 0.46 Å beneath it as cut", "O, with BaSr at 0.13 Å, O at 0.29 Å and 2 O at 1.87 Å beneath it as cut"]}, "method": {"name": "r²SCAN on a slab, with HSE06 for the band edges that are marked so", "program": "dft", "known_error": "In our tests on ten faces, ionisation energies were on average 0.4 eV off in HSE06 and 0.8 in r²SCAN, and up to 1.1 and 1.7 too low (MgO), and seven faces' affinities 0.3 and 0.4 eV off on average, and up to 0.9 and 1.2; the surface energy is untested."}, "notes": ["The band edges are the crystal's own, and leave out the face's states in the gap, which either side may hold.", "The cut breaks 7.9 Ba–O (2.68 to 3.06 Å), 7.9 Sr–O (2.58 to 3.08 Å), 2.6 Bi–O (2.11 Å) and 2.6 La–O (2.40 Å) bonds per nm², for the two new faces together.", "The slab's two sides differ, so its energy and stress are their means, and any pair of numbers is in the order of the terminations.", "The slab is bare and stoichiometric. A learned potential (PET-OMat) chose its cut and starting positions, from which r²SCAN relaxed it, with its middle held. A reconstruction may have been missed.", "The remaining notes are on the crystal's structure and ground state.", "The gap in r²SCAN is typically 20 to 30% too narrow, by our tests."], "caution": "The crystal's structure or ground state is in some doubt; see the notes after the results.", "values": {"mean_surface_energy_J_per_m2": 0.91, "ionisation_energy_eV": [5.2, 4.43], "electron_affinity_eV": [2.61, 1.84], "ionisation_energy_hse06_eV": [5.79, 5.1], "electron_affinity_hse06_eV": [2.28, 1.59], "filled_surface_states_above_valence_top_eV": 0.35, "empty_surface_states_below_conduction_bottom_eV": 0.86, "mean_tensile_surface_stress_averaged_over_directions_N_per_m": 0.5, "outer_atoms_move_out_from_slab_middle_A": [{"O": -0.01}, {"O": -0.11}]}, "structure": {"cell": {"a": 6.12, "b": 6.2, "c": 8.705, "alpha": 90.3, "beta": 90.54, "gamma": 89.92}, "sites": [["Ba", "2i", 0.0079, 0.5333, 0.75], ["Sr", "2i", 0.4875, 0.0401, 0.7519], ["La", "1a", 0, 0, 0], ["La", "1h", 0.5, 0.5, 0.5], ["Bi", "1b", 0, 0, 0.5], ["Bi", "1e", 0.5, 0.5, 0], ["O", "2i", 0.1003, 0.0134, 0.2669], ["O", "2i", 0.1987, 0.2705, 0.547], ["O", "2i", 0.2244, 0.303, 0.9627], ["O", "2i", 0.2728, 0.8033, 0.5547], ["O", "2i", 0.3138, 0.7807, 0.947], ["O", "2i", 0.4237, 0.5462, 0.234]], "relaxed_in": "r²SCAN", "starting_structure": "a calculated one from the Materials Project", "slab": {"atoms": 60, "thickness_A": 26.1, "surface_cell": {"a": 6.12, "b": 6.2, "gamma": 89.9}}}, "ground_state": {"method": "r²SCAN", "program": "dft", "energy_above_hull_meV_per_atom": 11, "magnetic_order": "none"}, "notes_on_the_results": {"notes": ["The values leave out spin–orbit coupling, which takes the crystal's gap from 2.59 to 2.58 eV, and can move both band edges.", "Another cut of this face gives 0.89 J/m², as the mean of its two sides.", "The remaining notes are on the crystal's structure and ground state.", "Learned potentials relaxed some other structures of this formula and put them higher, and DFT didn't calculate them, so one may still be lower."]}, "run_times": {"this_property": ["The learned potential PET-OMat, first guess at the structure, which DFT may not use (20 atoms): 9 s on 4 vCPUs (AMD EPYC).", "The learned potential PET-OMat, screening and relaxations of candidate slabs, 3 runs (at most 128 atoms): from 2.8 min (1 face) to 16 min (15 faces) on 16 vCPUs (AMD EPYC), summing to 22 min.", "r²SCAN relaxation in a fixed cell (80 atoms, 4 k-points, cell with vacuum, 9 steps): 65 s on 16 vCPUs (AMD EPYC).", "r²SCAN relaxation in a fixed cell, 2 runs (40 atoms, 9 k-points, cell with vacuum, 6 steps): 93 s to 2.4 min each on 4 vCPUs (Intel Xeon).", "r²SCAN single point, 5 runs: from 21 s (20 atoms, 48 k-points) to 90 s (80 atoms, 6 k-points, cell with vacuum) on 4 vCPUs, summing to 4.8 min.", "r²SCAN relaxation in a fixed cell, 7 runs (cell with vacuum): from 26 s (40 atoms, 6 k-points, 6 steps) to 1.8 min (120 atoms, 4 k-points, 9 steps) on 16 vCPUs (AMD EPYC), summing to 7.2 min.", "r²SCAN single point, 15 runs: from 6 s (20 atoms, 48 k-points) to 3.9 min (60 atoms, 63 k-points, cell with vacuum) on 16 vCPUs, summing to 14 min.", "r²SCAN single point, 3 runs (40 atoms, 4 k-points, cell with vacuum): 25 to 26 s each on 4 vCPUs (AMD EPYC), summing to 77 s.", "r²SCAN single point with band energies, 5 runs (cell with vacuum): from 65 s (60 atoms, 16 k-points, bands at 20 k-points) to 2.9 min (120 atoms, 6 k-points, bands at 17 k-points) on 16 vCPUs (AMD EPYC), summing to 8.8 min.", "r²SCAN single point with band energies, 2 runs (20 atoms, bands at 1 k-point): 12 s (24 k-points) and 23 s (36 k-points) on 4 vCPUs (AMD EPYC).", "HSE06 single point with band energies (20 atoms, 36 k-points, bands at 6 k-points): 39 s on 16 vCPUs (AMD EPYC).", "HSE06 single point, 5 runs (cell with vacuum): from 29 s (40 atoms, 4 k-points) to 99 s (80 atoms, 2 k-points) on 16 vCPUs, summing to 4.8 min.", "Together these used 16 vCPU-hours.", "These runs were for 5 cuts of its faces together."]}}